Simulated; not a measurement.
{"material": "amorphous Al₈₉Si₁₁ oxynitride with 42% N", "family": "amorphous high-κ oxides", "design": {"base": "Al", "second": "Si", "second_percent": 11, "third": null, "third_percent": 0, "fourth": null, "fourth_percent": 0, "nitrogen": 42}, "nominal_atomic_percent": {"Al": 38.95, "N": 23.62, "O": 32.62, "Si": 4.81}, "method": "One cell of this glass, which learned potentials quenched from the melt and DFT then relaxed. One cell's values scatter about the glass's. Springs kept the hot anions from pairing. So fast a quench leaves more disorder than a real glass has, and the composition may really crystallise or unmix. VASP then calculated the cells in r²SCAN+rVV10 at one k-point, without spin. A cell counts as relaxed if no force is over 0.15 eV/Å. A learned potential proposes how the ions follow a strain or a field, and directions in which it slides are pinned. That can leave one cell's modulus a fifth too high. The moduli are Voigt's averages, an upper bound. Neighbours are counted within 1.32 times the cation's usual distance to its three nearest anions, and their means are over the cations. The mean bond length averages each kind of bond's median. The formation energy is from the elements' crystals and molecules, whose runs had their own cutoff and k-meshes, with no correction. The electrons' responses are plain r²SCAN's. The spectrum is of independent electrons on a finer mesh, with the empty bands raised by HSE06's shift. Tauc's line is fitted where α is 30,000 to 200,000 per cm, and no gap is given where it ends well below the cells' lowest transitions. The index is at 633 nm, from ε∞ in a finite field, with that spectrum's dispersion.", "check_against_measurements": {"summary": "Against measurements on dense films and bulk glasses of oxides and oxynitrides, this method's mean error, and its root-mean-square error in a change, were: density 1% low and 5% (45 cases); Young's modulus 18% low and 21% (29 cases); index 1% high and 3% (34 cases); dielectric constant κ 3% low and 37% (76 cases); Tauc gap 13% low and 23% (31 cases, and 1 with no value). Over amorphous materials of all sorts, they were 1% high and 2% for 50 bond lengths, and 1% high and 13% for 53 coordination numbers. No formation energy or thermal conductivity was compared.", "properties": {"density": {"bar": "met", "least_change_taken_as_resolved": "12%"}, "Young's modulus": {"bar": "missed, with an error in a change of 21% (23% among films), against a bar of 11% and 64% for predicting no change", "least_change_taken_as_resolved": "26%"}, "refractive index": {"bar": "missed, with an error in a change of 4.1% among films, against a bar of 3.5% and 19% for predicting no change", "least_change_taken_as_resolved": "7%"}, "dielectric constant κ": {"bar": "missed, with an error in a change of 37% (45% among films), against a bar of 15% and 90% for predicting no change", "least_change_taken_as_resolved": "57%"}, "Tauc gap": {"bar": "missed, with an error in a change of 23%, against a bar of 9% and 39% for predicting no change", "least_change_taken_as_resolved": "26%"}, "mean bond length": {"bar": "missed, with an error in a change of 2.7% among films, against a bar of 2% and 22% for predicting no change", "least_change_taken_as_resolved": "4%"}, "mean coordination number": {"bar": "missed, with an error in a change of 13% (15% among films), against a bar of 10% and 69% for predicting no change", "least_change_taken_as_resolved": "17%"}}}, "atoms_in_the_cell": {"Al": 41, "N": 25, "O": 34, "Si": 5}, "density_g_per_cm3": 3.055, "youngs_modulus_gpa": 180.056, "mean_coordination": 4.196, "mean_bond_length_angstrom": 1.825, "formation_energy_ev_per_atom": -2.34, "static_dielectric_constant": 9.056, "refractive_index": 1.842, "tauc_gap_ev": 4.561, "bulk_modulus_gpa": 132.31, "shear_modulus_gpa": 70.71, "electronic_dielectric_constant": 3.312, "hse06_gap_between_levels_at_gamma_ev": 3.945, "failures": [], "structure_from_the_learned_potential": {"cubic_cell_side_angstrom": 10.53, "positions_angstrom": {"Al": [[4.732, 6.726, 7.07], [8.906, 3.426, 9.441], [7.605, 1.314, 4.927], [0.962, 3.327, 9.337], [5.631, 3.671, 5.384], [4.777, 0.966, 6.201], [10.454, 2.048, 4.039], [0.686, 4.736, 5.51], [9.069, 6.75, 5.416], [3.78, 5.493, 10.516], [3.573, 10.438, 1.741], [1.825, 3.982, 1.763], [10.197, 8.449, 7.218], [7.661, 0.171, 7.921], [9.539, 2.524, 6.912], [8.52, 0.955, 0.94], [1.842, 2.002, 6.701], [4.724, 7.569, 2.147], [7.531, 4.063, 1.043], [6.258, 4.711, 8.509], [4.92, 4.487, 2.632], [3.17, 2.521, 3.969], [9.791, 5.378, 7.925], [3.772, 8.725, 4.486], [3.551, 5.871, 4.473], [0.971, 1.565, 1.742], [1.327, 6.649, 3.035], [5.199, 9.359, 7.673], [6.53, 7.992, 0.133], [2.214, 6.599, 7.901], [8.404, 4.338, 4.02], [5.702, 0.501, 9.629], [0.331, 9.316, 4.197], [1.279, 9.342, 0.438], [3.82, 3.94, 7.936], [0.624, 6.118, 0.035], [7.714, 8.937, 5.352], [7.194, 6.684, 2.947], [5.379, 1.788, 1.621], [2.769, 1.644, 9.935], [6.461, 9.747, 2.759]], "N": [[10.219, 2.042, 8.62], [0.475, 2.906, 5.833], [1.525, 2.706, 3.151], [1.612, 2.692, 0.409], [4.173, 4.107, 4.257], [9.63, 9.75, 8.406], [3.786, 7.853, 8.224], [7.282, 10.225, 4.276], [9.717, 5.3, 4.727], [2.515, 2.741, 8.331], [0.311, 7.932, 10.223], [4.015, 9.733, 6.157], [5.506, 9.204, 9.661], [10.283, 4.739, 9.574], [4.56, 9.334, 2.882], [4.762, 6.996, 0.341], [8.011, 7.811, 9.642], [9.073, 6.942, 7.304], [6.346, 6.349, 7.774], [1.391, 0.269, 7.127], [4.341, 1.091, 0.243], [6.79, 8.134, 1.918], [5.612, 0.674, 7.797], [0.986, 5.548, 1.685], [7.088, 8.949, 7.13]], "O": [[8.681, 2.592, 4.245], [1.447, 8.163, 7.175], [5.93, 1.927, 5.177], [9.39, 9.954, 0.549], [0.398, 8.106, 2.997], [4.671, 4.479, 9.392], [7.49, 0.756, 9.646], [8.524, 2.721, 0.515], [3.177, 7.116, 3.126], [7.37, 4.456, 9.839], [8.327, 1.242, 6.604], [3.436, 5.463, 7.083], [9.839, 1.411, 2.163], [5.423, 3.731, 7.159], [1.437, 0.226, 9.747], [3.034, 8.971, 0.338], [3.296, 1.901, 5.665], [6.802, 0.697, 1.708], [0.862, 5.521, 7.156], [0.001, 0.405, 4.498], [6.881, 4.61, 4.75], [2.006, 9.107, 4.895], [4.382, 7.177, 5.366], [2.267, 5.903, 9.607], [8.68, 3.945, 7.615], [9.666, 8.581, 5.476], [5.502, 6.103, 2.892], [8.027, 5.15, 2.36], [4.097, 1.503, 2.809], [1.779, 10.505, 1.782], [7.634, 7.321, 4.561], [1.814, 5.713, 4.575], [6.039, 3.416, 1.772], [3.577, 4.52, 1.473]], "Si": [[0.342, 0.437, 8.499], [4.12, 8.244, 9.853], [2.295, 9.522, 6.498], [7.565, 7.487, 8.009], [9.386, 8.782, 9.935]]}}, "structure_relaxed_by_dft": {"cubic_cell_side_angstrom": 10.518, "positions_angstrom": {"Al": [[4.727, 6.721, 7.051], [8.893, 3.408, 9.428], [7.594, 1.319, 4.919], [0.961, 3.328, 9.328], [5.62, 3.669, 5.386], [4.775, 0.957, 6.181], [10.444, 2.042, 4.033], [0.691, 4.733, 5.498], [9.054, 6.742, 5.413], [3.76, 5.478, 0.002], [3.57, 10.421, 1.737], [1.827, 3.976, 1.765], [10.188, 8.441, 7.206], [7.651, 0.171, 7.909], [9.524, 2.524, 6.903], [8.511, 0.952, 0.941], [1.843, 1.995, 6.69], [4.73, 7.567, 2.144], [7.53, 4.056, 1.047], [6.244, 4.703, 8.508], [4.927, 4.473, 2.636], [3.163, 2.517, 3.963], [9.78, 5.364, 7.914], [3.761, 8.708, 4.466], [3.552, 5.87, 4.459], [0.967, 1.564, 1.738], [1.334, 6.658, 3.023], [5.19, 9.348, 7.672], [6.523, 7.979, 0.138], [2.21, 6.591, 7.885], [8.393, 4.332, 4.016], [5.697, 0.504, 9.613], [0.321, 9.308, 4.189], [1.271, 9.326, 0.453], [3.812, 3.932, 7.932], [0.625, 6.114, 0.026], [7.699, 8.928, 5.349], [7.181, 6.675, 2.955], [5.371, 1.785, 1.617], [2.763, 1.639, 9.923], [6.461, 9.74, 2.753]], "N": [[10.204, 2.042, 8.613], [0.478, 2.904, 5.831], [1.513, 2.71, 3.153], [1.612, 2.69, 0.409], [4.162, 4.103, 4.259], [9.604, 9.743, 8.392], [3.783, 7.86, 8.203], [7.28, 10.217, 4.27], [9.706, 5.295, 4.722], [2.505, 2.733, 8.323], [0.315, 7.924, 10.195], [4.014, 9.72, 6.138], [5.501, 9.194, 9.655], [10.266, 4.732, 9.565], [4.566, 9.328, 2.874], [4.758, 6.98, 0.34], [8.0, 7.796, 9.633], [9.063, 6.932, 7.299], [6.332, 6.341, 7.774], [1.399, 0.263, 7.135], [4.335, 1.087, 0.24], [6.785, 8.122, 1.922], [5.605, 0.671, 7.781], [1.011, 5.553, 1.672], [7.074, 8.937, 7.123]], "O": [[8.675, 2.589, 4.234], [1.442, 8.147, 7.158], [5.924, 1.932, 5.172], [9.39, 9.947, 0.542], [0.4, 8.115, 2.966], [4.658, 4.475, 9.39], [7.487, 0.765, 9.633], [8.525, 2.719, 0.521], [3.176, 7.136, 3.128], [7.355, 4.444, 9.835], [8.315, 1.244, 6.593], [3.434, 5.457, 7.075], [9.827, 1.401, 2.169], [5.422, 3.73, 7.158], [1.426, 0.222, 9.75], [3.032, 8.959, 0.345], [3.293, 1.891, 5.653], [6.795, 0.699, 1.702], [0.861, 5.519, 7.143], [0.008, 0.407, 4.515], [6.87, 4.6, 4.74], [1.996, 9.096, 4.885], [4.387, 7.17, 5.353], [2.267, 5.905, 9.592], [8.664, 3.939, 7.607], [9.652, 8.564, 5.463], [5.489, 6.094, 2.89], [8.013, 5.145, 2.363], [4.089, 1.507, 2.804], [1.781, 10.499, 1.785], [7.609, 7.311, 4.572], [1.815, 5.714, 4.562], [6.041, 3.406, 1.772], [3.582, 4.496, 1.484]], "Si": [[0.336, 0.435, 8.496], [4.117, 8.23, 9.842], [2.301, 9.51, 6.491], [7.552, 7.477, 7.999], [9.374, 8.766, 9.923]]}}, "run_times": ["melt and quench on the learned potential PET-MAD-S 1.6 (with VASP's single points, to correct its pressure), 6 runs (103 to 105 atoms): 6,533 to 9,240 s each on 4 vCPUs (AMD EPYC).", "r²SCAN+rVV10 relaxation in VASP, 6 runs (103 to 105 atoms): 144 to 277 s each on 16 vCPUs (Intel Xeon).", "r²SCAN response to a field in VASP, 4 runs (103 to 105 atoms): 345 to 1,099 s each on 16 vCPUs (AMD EPYC, Intel Xeon).", "r²SCAN+rVV10 force constants in VASP, 4 runs (103 to 105 atoms): 366 to 883 s each on 16 vCPUs (AMD EPYC, Intel Xeon).", "r²SCAN+rVV10 elastic constants in VASP, 6 runs (103 to 105 atoms): 535 to 781 s each on 16 vCPUs (AMD EPYC, Intel Xeon).", "HSE06 levels in VASP, 4 runs (103 to 105 atoms): 96 to 277 s each on 16 vCPUs (AMD EPYC, Intel Xeon).", "r²SCAN optical spectrum in VASP, 4 runs (103 to 105 atoms): 264 to 604 s each on 16 vCPUs (AMD EPYC, Intel Xeon)."]}